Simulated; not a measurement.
{"formula": "NbRh5Ge", "space_group": "P4/mmm", "property": "Bader charges", "method": {"name": "r²SCAN, with Bader's analysis of the density", "program": "our DFT code", "known_error": "In our tests on over 100 crystals, our DFT code's and VASP's mean charges of an element differed by 0.01 e in the median, and by about 0.3 e at most, in perchlorates, where our DFT code's match a calculation with all the electrons."}, "notes": ["A Bader charge is not an oxidation state: in a salt it's usually smaller, and in an alloy it also counts how the atoms share the space.", "Our own script averages the atoms' charges, and gives any maximum of the density on a bond between two like atoms of a non-metal or metalloid to those atoms.", "Electrons between the atoms, as in an electride, count as an atom's unless the density has a maximum there."], "values": {"mean_charges_e": {"Nb": 1.53, "Rh": -0.38, "Ge": 0.37}, "mean_basin_volumes_Å3": {"Nb": 11.9, "Rh": 16.0, "Ge": 12.3}}, "structure": {"cell": {"a": 3.937, "c": 6.733}, "sites": [["Nb", "1a", 0, 0, 0], ["Rh", "1c", 0.5, 0.5, 0], ["Rh", "4i", 0, 0.5, 0.2775], ["Ge", "1d", 0.5, 0.5, 0.5]], "relaxed_in": "r²SCAN", "starting_structure": "a calculated one from the Alexandria database"}, "ground_state": {"method": "r²SCAN", "program": "our DFT code", "energy_above_hull_meV_per_atom": 46, "magnetic_order": "none"}, "run_times": {"this_property": ["Our DFT code, r²SCAN single point with Bader charges (7 atoms, 810 k-points): 24 s on 4 vCPUs (Intel Xeon)."]}}